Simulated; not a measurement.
{"formula": "C19H13Cl2NO2S", "space_group": "P-1", "property": "refractive index and optical absorption", "method": {"name": "r²SCAN+rVV10 by independent particles, moved to HSE06's gap, without excitons, local fields, phonons or spin–orbit coupling", "program": "dft", "known_error": "In our tests on three crystals of molecules or rare-gas atoms the refractive index was 6 to 9% too high, partly because their relaxed cells are denser than the measured ones."}, "notes": ["Local fields, which are strong in a molecule or a molecular ion, would lower the index most along its bonds, and can halve the birefringence, though they hardly changed a carbonate's.", "The onsets rest on HSE06's gap, which is too narrow in such crystals, and leave out excitons, which lower a real edge and so take back much of that error, or reverse it. In our two tests, that gap lay 0.3 and 0.4 eV above the measured edge of absorption.", "Coordinates of k are in the reciprocal axes of the conventional cell.", "The remaining notes are on the crystal's structure and ground state.", "In a crystal of molecules, the gap in r²SCAN+rVV10 was typically 35 to 45% narrower than by G₀W₀ in our tests."], "structure": {"cell": {"a": 8.071, "b": 8.416, "c": 13.194, "alpha": 71.59, "beta": 77.32, "gamma": 85.24}, "sites": [["C", "2i", 0.0022, 0.3948, 0.3332], ["C", "2i", 0.0598, 0.4108, 0.8673], ["C", "2i", 0.0813, 0.4824, 0.1375], ["C", "2i", 0.1397, 0.4993, 0.6706], ["C", "2i", 0.1141, 0.3844, 0.2381], ["C", "2i", 0.1696, 0.4019, 0.7718], ["C", "2i", 0.189, 0.8457, 0.2101], ["C", "2i", 0.2009, 0.9618, 0.2633], ["C", "2i", 0.2159, 0.9677, 0.6765], ["C", "2i", 0.2321, 0.8899, 0.097], ["C", "2i", 0.2541, 0.1239, 0.2032], ["C", "2i", 0.2538, 0.2053, 0.382], ["C", "2i", 0.2579, 0.2569, 0.2567], ["C", "2i", 0.2905, 0.0499, 0.0369], ["C", "2i", 0.3011, 0.1661, 0.0897], ["C", "2i", 0.4102, 0.776, 0.7843], ["C", "2i", 0.4123, 0.3187, 0.3594], ["C", "2i", 0.4405, 0.7902, 0.6019], ["C", "2i", 0.4366, 0.3382, 0.2363], ["H", "2i", 0.0819, 0.3319, 0.9459], ["H", "2i", 0.1418, 0.9562, 0.7579], ["H", "2i", 0.1465, 0.7201, 0.2574], ["H", "2i", 0.1664, 0.4789, 0.0624], ["H", "2i", 0.1671, 0.9255, 0.3517], ["H", "2i", 0.2241, 0.4918, 0.5962], ["H", "2i", 0.138, 0.9391, 0.6269], ["H", "2i", 0.2238, 0.8001, 0.0552], ["H", "2i", 0.2644, 0.0948, 0.6382], ["H", "2i", 0.2792, 0.3183, 0.7756], ["H", "2i", 0.2842, 0.0742, 0.4203], ["H", "2i", 0.3297, 0.0823, 0.9489], ["H", "2i", 0.3496, 0.2897, 0.0431], ["O", "2i", 0.344, 0.8001, 0.8693], ["O", "2i", 0.4075, 0.8288, 0.512], ["N", "2i", 0.3563, 0.8483, 0.6864], ["S", "2i", 0.0538, 0.2601, 0.4545], ["Cl", "2i", 0.3843, 0.4994, 0.3995], ["Cl", "2i", 0.4724, 0.5367, 0.1396]], "relaxed_in": "r²SCAN+rVV10", "starting_structure": "a measured one from the Crystallography Open Database"}, "values": {"refractive_index_at_long_wavelengths": 1.78, "electronic_permittivity": 3.18, "refractive_index_at_589_nm": 1.82, "refractive_index_at_589_nm_by_polarisation": {"at 31° from a": 1.69, "at 35° from b": 1.84, "nearly perpendicular to the ab plane": 1.93}, "birefringence_at_long_wavelengths": 0.216, "birefringence_at_589_nm": 0.239, "abbe_number": 26, "onset_of_direct_absorption_at_1_per_μm_eV": 3.94, "onset_above_band_gap_eV": 0.05, "onset_of_direct_absorption_at_10_per_μm_eV": 4.76, "direct_absorption_at_589_nm_per_μm": 0, "efficiency_of_an_ideal_solar_cell_0.5_μm_thick_by_direct_absorption_percent": 0.0}, "ground_state": {"method": "r²SCAN+rVV10", "program": "dft", "energy_above_hull_meV_per_atom": 267, "magnetic_order": "none"}, "notes_on_the_results": {"notes": ["Every transition is moved up by 0.90 eV, which makes the least direct gap 3.94 eV, as in HSE06. The band gap in HSE06 is 3.90 eV, and without phonons nothing is absorbed between the two.", "The transition across r²SCAN+rVV10's least direct gap, at a point near k = (0.44, −0.1, 0.07), is weak: its Kane energy 2|p|²/m is 0.09 eV, as a mean over polarisations. The first transition at that point whose mean Kane energy is 1 eV or more lies 1.00 eV higher.", "Some polarisation reaches 1 per μm at 3.94 eV, and at 4.70 eV all of them do, a spread of 0.76 eV. The first polarisation lies at 13° from a and the last at 43° from b, 56° apart. In between, the strongest absorption falls back to 1.8 per μm, at 4.06 eV.", "Up to 11 eV, the mean ε₂, smoothed by 0.1 eV, has a peak of 6.0 at 6.2 eV.", "The remaining notes are on the crystal's structure and ground state.", "Its volume ends 6% smaller than in the measured structure from which it began. The calculation leaves out thermal and zero-point expansion."]}, "run_times": {"this_property": ["HSE06 single point with band energies (76 atoms, 12 k-points, bands at 7 k-points): 67 s on 32 vCPUs (Intel Xeon).", "r²SCAN+rVV10 single point with independent-particle optics (76 atoms, 24 k-points, 319 bands, k·p interpolation between the k-points): 73 s on 16 vCPUs (Intel Xeon).", "r²SCAN+rVV10 single point with independent-particle optics (76 atoms, 24 k-points, 1 k-point for the optics, 109 empty bands): 97 s on 16 vCPUs (Intel Xeon).", "Together these used 81 vCPU-minutes."]}}